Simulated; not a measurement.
{"formula": "YMgNi", "space_group": "C2/m", "property": "optical response and colour of a metal", "method": {"name": "r²SCAN", "program": "dft", "known_error": "In our tests on 21 metals, its reflectance near 633 nm missed the measured one by 4 percentage points in the median, but by 19 to 28 in copper, TiN and AuAl₂, and in an earlier test by 38 in VN."}, "notes": ["The spectrum is that of independent particles, without local fields or spin–orbit coupling. The free electrons' damping isn't calculated, but taken as 0.1 eV. The transitions between bands are smeared by 0.1 eV, and their lifetimes, which would smooth peaks and dips, are left out.", "A reflectance is a flat surface's at normal incidence, and the colour is that of its mirror reflection in daylight. They and ε are means over polarisations. The film is free-standing and has that mean ε, and the sunlight is AM1.5G. The sphere is far smaller than the wavelength, and a value for a range is a mean over photon energy. The dip is the lowest clear local minimum from 390 to 750 nm, and its place is only rough.", "The lowest plasmon is taken as the first energy at which ε₁ rises through zero with an ε₂ under 2, or under 5 if that zero is sharp. The strongest peak of energy loss can lie far higher. Over 8 eV ε₁ often grazes zero, so the plasmon can be many eV wide, and another zero could have counted. Its energy hasn't been tested against measurement."], "structure": {"cell": {"a": 10.072, "b": 3.936, "c": 7.346, "beta": 122.19}, "sites": [["Y", "4i", 0.0735, 0, 0.3375], ["Mg", "4i", 0.316, 0, 0.9194], ["Ni", "4i", 0.369, 0, 0.3397]], "relaxed_in": "r²SCAN", "starting_structure": "a calculated one from the Open Quantum Materials Database"}, "values": {"unscreened_plasma_energy_of_free_electrons_eV": 3.85, "least_unscreened_plasma_energy_over_polarisations_eV": 3.17, "polarisation_of_plasmon_and_onset": "in the direction in which the crystal conducts best", "lowest_plasmon_eV": 12.2, "interband_onset_eV": null, "reflectance_percent": {"450 nm": 54, "550 nm": 55, "633 nm": 61, "650 nm": 62}, "permittivity_at_633_nm": {"ε1": -7.3, "ε2": 15}, "dip_in_reflectance": {"wavelength_nm": 480, "reflectance_percent": 52}, "interband_ε2": {"0.5 eV": 73, "0.75 eV": 47, "1 eV": 35, "1.25 eV": 29, "1.5 eV": 23, "2 eV": 14, "3 eV": 11, "5 eV": 4.8}, "plasmonic_quality_−ε1/ε2_at_633_nm": 0.49, "colour_CIELAB": {"L*": 79, "a*": 3, "b*": 1, "C*": 4}, "sunlight_absorbed_by_an_opaque_piece_percent": 37, "daylight_through_a_10_nm_film_percent": 30, "width_of_hyperbolic_range_eV": 0.0, "absorption_of_a_small_sphere_in_water_um2_per_um3": {"400 to 700 nm": 20, "700 to 1350 nm": 5.4}, "mean_interband_ε2_from_800_to_2500_nm": 38}, "ground_state": {"method": "r²SCAN", "program": "dft", "energy_above_hull_meV_per_atom": 15, "magnetic_order": "none"}, "notes_on_the_results": {"notes": ["The free electrons' plasma energy is 3.85 eV (4.4 along b, 3.9 nearly perpendicular to the ab plane and 3.2 at 7° from a). The plasmon is given for light polarised in the direction in which the crystal conducts best. With the transitions between bands, the lowest plasmon lies at 12.20 eV, where that polarisation's ε₁ rises through zero and ε₂, with the free electrons' part, is 0.63.", "For light polarised in the direction in which the crystal conducts best, the ε₂ of the transitions between bands is already over 1 at 0.3 eV, the lowest energy that is looked at, so no onset is given. A clear window, in which it stays under 1 just above the plasmon, is looked for only where the plasmon lies under 5 eV.", "At 633 nm, depending on the polarisation, the reflectance runs from 55 to 63%, a contrast of 8 points.", "The absorption of a small sphere of it in water has no strong, clear peak between 0.5 and 5 eV, but rises to 102 μm² per μm³ by 5 eV. The sphere's plasmon needs ε₁ near −3.5 and a small ε₂.", "From 2.10 eV to 2.20 eV, ε₁ is negative for one polarisation and positive for another, and that is the widest of several such stretches. But to count as hyperbolic it has to be larger in size than ε₂ in both, and no such range is 0.05 eV wide. Within that stretch it comes nearest at 2.16 eV, where ε is −6.9 + 13i at 56° from a and 0.42 + 16i at 24° from c.", "The remaining notes are on the crystal's structure and ground state.", "The crystal lies 15 meV per atom above another structure of this formula, one built by analogy in space group Cmcm."]}, "run_times": {"this_property": ["r²SCAN single point with independent-particle optics (6 atoms, 525 k-points, 97 bands, k·p interpolation between the k-points): 1.8 min on 4 vCPUs (AMD EPYC)."]}}